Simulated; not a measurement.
{"formula": "Ca3PaPu2N6", "space_group": "C2/m", "property": "plasma frequency and Fermi velocity", "method": {"name": "r²SCAN", "program": "The DFT code and BoltzTraP2 26.3.1", "known_error": "In our tests on 28 metals, its plasma frequencies missed the measured ones by 13% in the median and were mostly too high, most of all in the magnets Fe and FeSn, at 1.7 and 2.6 times the measured."}, "notes": ["BoltzTraP2 interpolated the bands from 904 irreducible k-points. The sums over the Fermi surface are at 300 K, without spin–orbit coupling. The plasma frequency is Drude's, unscreened. All electrons are taken to have one mean free path λ, which isn't calculated. Correlations that make electrons heavier are left out.", "In reality an actinide's 5f bands are much changed by spin–orbit coupling and by correlation, which are left out, so these figures are only a rough guide wherever those bands reach the Fermi level.", "These are the figures of the magnetic order that is given, and can change much with that order.", "The remaining notes are on the crystal's structure and ground state.", "Few compounds of Pa have been made, so a missing competing phase is likelier than usual.", "A partly filled 5f shell has several states in r²SCAN, and a calculation can end in one that is up to 0.1 eV per atom above the lowest, with another gap and another ranking of the magnetic orders. In our tests, r²SCAN's volumes for metals with moments on plutonium ran from 6% too small to 10% too large.", "The ground state's moments on plutonium are the spins alone, without the orbital moments that spin–orbit coupling brings. The real moments on plutonium, and their order, may be quite different, and in many such metals they vanish.", "DFT can miss strong correlation in the 5f bands of protactinium and plutonium, so the real states at the Fermi level may be quite different.", "r²SCAN can give a metal moments that are too large, or that the real one lacks, and can choose the wrong order."], "caution": "The crystal's structure or ground state is in some doubt; see the notes after the results.", "structure": {"cell": {"a": 6.13, "b": 10.581, "c": 6.046, "beta": 109.42}, "sites": [["Ca", "2a", 0, 0, 0], ["Ca", "4g", 0, 0.3332, 0], ["Pa", "2d", 0, 0.5, 0.5], ["Pu", "4h", 0, 0.1659, 0.5], ["N", "4i", 0.2559, 0, 0.7221], ["N", "8j", 0.236, 0.3376, 0.7189]], "relaxed_in": "r²SCAN", "starting_structure": "a calculated one from the Alexandria database"}, "values": {"plasma_frequency_eV": 0.73, "rms_fermi_velocity_1e5_m_per_s": 0.93, "resistivity_times_mean_free_path_1e-16_ohm_m2": 96.9, "lowest_plasma_frequency_eV": 0.57, "highest_plasma_frequency_eV": 0.97, "resistivity_times_mean_free_path_along_best_axis_1e-16_ohm_m2": 59.1, "resistivity_times_mean_free_path_along_worst_axis_1e-16_ohm_m2": 153, "spin_polarisation_of_current_percent": 100}, "ground_state": {"method": "r²SCAN", "program": "dft", "energy_above_hull_meV_per_atom": 21, "magnetic_order": "ferromagnetic", "kind_of_order_is_decided_in_this_method": false}, "notes_on_the_results": {"notes": ["The plasma frequency is 0.97 eV at 5° from a and 0.57 across that direction, with a root mean square of 0.73.", "The resistivity times λ is 59.1 × 10⁻¹⁶ Ω m² at 3° from a, 134 at 3° from the normal to the ab plane and 153 along b, with a harmonic mean of 96.9.", "The mean plasma frequency is 0.73 eV for the majority spin and 0.00 eV for the minority spin, which add in squares. In these sums the two spins have 0.36 and 0.00 states per eV and atom. With one relaxation time, the current's spin polarisation is 100%, in favour of the majority spin.", "The remaining notes are on the crystal's structure and ground state.", "The magnetic order is undecided, since the lowest states are too close to rank with confidence."]}, "run_times": {"this_property": ["r²SCAN single point with band energies, 6 runs (12 atoms, 8×8×8 k-mesh, spin-polarised): from 2.0 min (bands at 336 k-points) to 3.9 min (bands at 452 k-points) on 16 vCPUs (Intel Xeon), summing to 17 min.", "BoltzTraP2, band interpolation and Boltzmann transport, 3 runs (12 atoms, 5 bands): from 3 s (336 irreducible k-points) to 6 s (904 irreducible k-points) on 4 vCPUs (AMD EPYC), summing to 13 s.", "Together these used 4.5 vCPU-hours."]}}